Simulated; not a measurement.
{"formula": "Sr3GeO5", "space_group": "I4cm", "property": "piezoelectric response", "method": {"name": "r²SCAN, from the Berry phases and stresses of strained cells, the Born charges and the vibrations at Γ, at 0 K", "program": "dft", "known_error": "In our tests of r²SCAN on three crystals like wurtzite, d₃₃ was 2 to 20% from the measured one, and a soft crystal's coefficients, or those whose electrons' and atoms' parts largely cancel, can be much further off."}, "notes": ["The coefficients are the independent ones of one domain, in Voigt's notation, with x along a and y in the plane of a and b. e is for a held strain, and d for a free crystal. Both change sign in the inverted crystal.", "The remaining notes are on the crystal's structure and ground state.", "The gap in r²SCAN is typically 20 to 30% too narrow, by our tests."], "caution": "Some of these results are doubtful; see the notes after them.", "structure": {"cell": {"a": 6.878, "c": 11.27}, "sites": [["Sr", "4a", 0, 0, 0], ["Sr", "8c", 0.1804, 0.6804, 0.2411], ["Ge", "4b", 0.5, 0, 0.4899], ["O", "4a", 0, 0, 0.2303], ["O", "8c", 0.1406, 0.6406, 0.5869], ["O", "8c", 0.1407, 0.6407, 0.8928]], "relaxed_in": "r²SCAN", "starting_structure": "a calculated one from the Materials Project"}, "values": {"largest_longitudinal_e_C_per_m2": 2.09, "largest_longitudinal_d_pC_per_N": 17.8, "largest_shear_d_pC_per_N": 15.3, "size_of_hydrostatic_d_pC_per_N": 11.9, "largest_longitudinal_g_mV_m_per_N": 64.0, "largest_thickness_coupling_k2_percent": 11.6, "largest_shear_thickness_coupling_k2_percent": 4.0, "largest_clamped_film_e31f_C_per_m2": 0.67, "largest_harvesting_figure_GPa": 2.3, "e_C_per_m2": {"e15": 0.23, "e31": 0.55, "e33": 2.09}, "d_pC_per_N": {"d15": 3.4, "d31": -2.9, "d33": 17.8}, "elastic_constants_GPa": {"C11": 139, "C12": 41.6, "C13": 60.8, "C33": 138, "C44": 66.0, "C66": 48.1}}, "ground_state": {"method": "r²SCAN", "program": "dft", "energy_above_hull_meV_per_atom": 24, "magnetic_order": "none"}, "notes_on_the_results": {"notes": ["The longitudinal e is largest in size along c, at +2.09 C/m². Of that, −0.05 comes from the electrons with the atoms held, and +2.14 from the atoms' shifts, to which the vibration at 79 cm⁻¹ (71% Sr and 22% O, by kinetic energy) gives +1.99.", "A plate's most nearly longitudinal thickness vibration has a coupling k² of up to 11.6%, with the plate's normal along c. Along it, the static permittivity with the cell held is 27.5, and the stiffness against stretching is 138 GPa. A shear thickness vibration's k² is up to 4.0%, with the normal along any direction 35° from c. Its motion is along (x, y, z) = (0.79, 0.00, −0.61) if the normal lies between x and z, with an e of 0.61 C/m² in size and a stiffness at zero field of 41.6 GPa. The static permittivity along that normal is 24.4.", "In a film that its substrate holds in the plane, the transverse coefficient e₃₁,f, which is the charge on its faces for a stretch in the plane, is up to 0.67 C/m² in size, with the film's normal along any direction 55° from c. With that normal, e₃₁,f is +0.67 C/m² for a stretch along (x, y, z) = (−0.57, 0.00, 0.82) if the normal lies between x and z, against +0.02 for one across that. Of the +0.67, −0.04 comes from the electrons with the atoms held, and +0.71 from the atoms' shifts, to which the vibration at 79 cm⁻¹ (71% Sr and 22% O, by kinetic energy) gives +0.83. The harvesting figure e₃₁,f²/ε is up to 2.3 GPa, with the normal along any direction 57° from c, where the film's relative permittivity is 21.7.", "In size, the largest longitudinal d is 17.8 pC/N, along c. The largest voltage coefficient g of a plate with electrodes on its faces, which is d over the free crystal's permittivity, both along its normal, is 64.0 mV m/N, along c. The largest shear coefficient of any cut is 15.3 pC/N in size, with the field along any direction 37° from c, and the shear in a plane that contains the field. The hydrostatic coefficient, which is the polarisation that an equal pressure on all sides gives, is 11.9 pC/N in size. For a field along the polar axis, in whichever sense gives the larger result, the least of the three principal strain coefficients is −2.9 pC/N.", "The lowest vibration at Γ, at 18 cm⁻¹, is too near zero to tell whether the crystal would distort.", "The remaining notes are on the crystal's structure and ground state.", "Another structure of this formula, one from the Materials Project in space group P4/ncc, lies 18 meV per atom below the crystal."]}, "run_times": {"this_property": ["r²SCAN DFPT Γ-point phonons, permittivity and Born charges with their ground state (18 atoms, 32 k-points, further k-points of its own for the field's response): 42 s on 16 vCPUs (AMD EPYC).", "r²SCAN single point with Berry-phase polarisation, 5 runs (18 atoms, 4×4×4 k-mesh): 15 to 23 s each on 4 vCPUs (AMD EPYC), summing to 94 s.", "Together these used 17 vCPU-minutes."]}}